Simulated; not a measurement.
{"formula": "ZnNiVO(PO4)2", "space_group": "Pnma", "property": "orbital make-up of the electronic states", "method": {"name": "r²SCAN+U (U = 2.4 eV on Ni and 1 eV on V), with Löwdin's projections of the states", "program": "our DFT code", "known_error": "In our tests on eleven compounds of Cr to Ni, VASP's U, which acts on other orbitals than our DFT code's, gave the d states 1 to 9 points more of the valence edge, in one made the lowest empty state another band's, and moved the d states' centre up by up to 0.4 eV and the anion's p down by up to 0.6 in the five where those were compared, while another choice of orbitals often changes a share by 10 to 60% of itself."}, "notes": ["Our DFT code projects the states on free atoms' orbitals, made orthogonal by Löwdin's method, and our own script averages over energy, so counts and shares are approximate.", "A shell's centre is the mean energy of the middle 80% of its filled states, over all its element's atoms, and its marks are the means around their 10% and 90% points. Its count includes its share of the bonds, so a formally empty shell has one too.", "What a shell has below the lowest energy that is counted, as in the 2s bands of N, O and F, is left out, so its count can be short.", "In our tests against measurement (in arXiv:1505.05245 and arXiv:2007.11150), r²SCAN put the d states of Zn and Cd 1.6 to 3.2 eV too high.", "Energies are from the valence-band top, and states are counted down to −12 eV, or −17 for Zn 3d. A shell may have gaps between its marks, so its centre is a mean and needn't be a level. Weight in a distant band can pull a mark far out, and the centre too.", "The U lowers the filled states of the shell that it acts on and raises the empty ones, so these figures depend on its size.", "The shares of the highest filled and the lowest empty state are means over any states that are degenerate with them. Those within 0.3 eV can differ, since a flatter band nearby can outweigh that state.", "The rest of the states lies in shells that aren't named, such as most elements' outer s, or in no orbital, as between the atoms. Most metals' empty p shells aren't projected on, so their neighbours' counts and shares take in part of that weight.", "The remaining notes are on the crystal's structure and ground state.", "In our tests on oxides, the gap in r²SCAN with a U missed measured ones by 0.5 eV on average, and was about as often too wide as too narrow.", "r²SCAN+U can choose the wrong magnetic order, or give one to a crystal that really has none."], "caution": "The crystal's structure or ground state is in some doubt; see the notes after the results.", "values": {"filled_shells": {"Zn 3d": {"electrons_per_atom": 10.0, "centre_eV": -5.83, "lower_mark_eV": -6.7, "upper_mark_eV": -4.4}, "Ni 3d": {"electrons_per_atom": 8.2, "centre_eV": -3.23, "lower_mark_eV": -6.0, "upper_mark_eV": -1.6}, "V 3d": {"electrons_per_atom": 2.9, "centre_eV": -3.48, "lower_mark_eV": -7.1, "upper_mark_eV": -0.1}, "P 3p": {"electrons_per_atom": 1.0, "centre_eV": -6.42, "lower_mark_eV": -7.6, "upper_mark_eV": -3.5}, "O 2p": {"electrons_per_atom": 5.0, "centre_eV": -4.18, "lower_mark_eV": -7.7, "upper_mark_eV": -1.7}}, "shares_within_0.3_eV_of_the_valence_band_top_percent": {"V 3d": 67, "O 2p": 28, "P 3p": 1, "the rest": 2}, "shares_within_0.3_eV_of_the_conduction_band_bottom_percent": {"V 3d": 72, "O 2p": 22, "P 3p": 1, "Ni 3d": 1, "the rest": 4}, "shares_of_the_highest_filled_state_percent": {"V 3d": 66, "O 2p": 31, "P 3p": 1, "Ni 3d": 1, "the rest": 2}, "shares_of_the_lowest_empty_state_percent": {"V 3d": 74, "O 2p": 19, "P 3p": 1, "Ni 3d": 1, "the rest": 5}}, "structure": {"cell": {"a": 13.941, "b": 6.179, "c": 7.365}, "sites": [["Zn", "4c", 0.2196, 0.25, 0.0682], ["Ni", "4a", 0, 0, 0], ["V", "4c", 0.1172, 0.25, 0.6486], ["P", "4c", 0.3063, 0.25, 0.6246], ["P", "4c", 0.4304, 0.25, 0.1456], ["O", "4c", 0.0111, 0.25, 0.4903], ["O", "4c", 0.0592, 0.25, 0.8514], ["O", "4c", 0.2296, 0.25, 0.4747], ["O", "4c", 0.2438, 0.25, 0.8004], ["O", "4c", 0.472, 0.25, 0.3371], ["O", "8d", 0.1396, 0.5602, 0.6209], ["O", "8d", 0.1359, 0.5361, 0.1161]], "relaxed_in": "r²SCAN+U (U = 2.4 eV on Ni and 1 eV on V)", "starting_structure": "a calculated one from the Materials Project"}, "ground_state": {"method": "r²SCAN+U", "program": "our DFT code", "energy_above_hull_meV_per_atom": 38, "magnetic_order": "antiferromagnetic"}, "notes_on_the_results": {"notes": ["The remaining notes are on the crystal's structure and ground state.", "The electrons with a U may settle in several states, and this is the lowest that a search found in this cell."]}, "run_times": {"this_property": ["Our DFT code, r²SCAN+U single point with density of states (112 atoms, 36 k-points, 144-point k-mesh for the density of states, spin-polarised): 43 min on 16 vCPUs (Intel Xeon)."]}}